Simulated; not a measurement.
{"formula": "CsRbF3", "space_group": "Cm", "property": "effective masses", "method": {"name": "r²SCAN without spin–orbit coupling or phonons, as the bare bands' conductivity masses, averaged over each edge's carriers at 300 K", "program": "The DFT code and BoltzTraP2 26.3.1"}, "notes": ["A carrier's mass is the harmonic mean over directions.", "The distance to the next band is the least at one k-point, among the states within 0.1 eV of the edge.", "A density-of-states mass is that of one band with both spins which would hold as many carriers.", "The moments are held in their order, which a real crystal may have lost at 300 K. Another order, even of nearly the same energy, can halve or double a heavy mass.", "Values are capped at 50 mₑ. A heavier mass is only rough, and the interpolation's noise can make it far too light.", "Coordinates of k are in the reciprocal axes of the conventional cell.", "The remaining notes are on the crystal's structure and ground state.", "Where the moments lie on non-metals, the gap in r²SCAN can be far narrower than a hybrid functional's.", "r²SCAN can choose the wrong magnetic order, or give one to a crystal that really has none."], "caution": "Some of these results are doubtful; see the notes after them.", "values": {"electron_mass_mₑ": 8.6, "electron_masses_by_direction_mₑ": {"along a": 3.9, "along b": 11, "normal to the ab plane": "over 50"}, "electron_density_of_states_mass_mₑ": 6.5, "effective_density_of_conduction_states_at_300_K_per_cm3": 4.2e+20, "conduction_bottom_at": "zone-boundary point k = (1, 0, −1)", "distance_to_the_next_conduction_band_of_its_spin_eV": "over 5", "distance_to_the_conduction_bottom_of_the_other_spin_eV": "over 5", "hole_mass_mₑ": 31, "hole_masses_by_direction_mₑ": {"along a": 18, "along b": 28, "normal to the ab plane": "over 50"}, "hole_density_of_states_mass_mₑ": 35, "effective_density_of_valence_states_at_300_K_per_cm3": 5.2e+21, "valence_top_at": "near k = (0.59, 0.42, −0.24)", "distance_to_the_next_valence_band_of_its_spin_eV": 0.0, "distance_to_the_valence_top_of_the_other_spin_eV": 0.01}, "structure": {"cell": {"a": 7.84, "b": 4.091, "c": 7.984, "beta": 119.46}, "sites": [["Cs", "2a", 0, 0, 0], ["Rb", "2a", 0.4294, 0, 0.5372], ["F", "2a", 0.2045, 0, 0.7593], ["F", "2a", 0.6372, 0, 0.3385], ["F", "2a", 0.8195, 0, 0.2399]], "relaxed_in": "r²SCAN", "starting_structure": "a calculated one from the Alexandria database"}, "ground_state": {"method": "r²SCAN", "program": "dft", "energy_above_hull_meV_per_atom": 27, "magnetic_order": "ferromagnetic", "kind_of_order_is_decided_in_this_method": false}, "notes_on_the_results": {"notes": ["Electrons, whose edge lies at the zone-boundary point k = (1, 0, −1): 3.91 mₑ along a, 10.9 along b and 400 normal to the ab plane, with a harmonic mean of 8.56. Their density-of-states mass, that of one band with both spins which would hold as many carriers as all their valleys do, is 6.55 mₑ. At the edge's own wavevector, the next band of its spin lies 5.75 eV higher. Among the states within 0.1 eV of the edge, that vertical distance is no smaller. The other spin's edge lies about 5.26 eV higher.", "The valence band comes within 0.02 eV of its top at the zone-boundary point k = (1, 0, −1) too.", "Holes, whose edge lies at a point near k = (0.59, 0.42, −0.24): 17.6 mₑ along a, 28.2 along b and 210 normal to the ab plane, with a harmonic mean of 30.9. Their band comes within 0.02 eV of that edge at the zone-boundary point k = (1, 0, −1), where the gap counts as direct. Their density-of-states mass, that of one band with both spins which would hold as many carriers as all their valleys do, is 35.1 mₑ. At the edge's own wavevector, the next band of its spin lies 0.11 eV lower. Among the states within 0.1 eV of the edge, that vertical distance falls to zero. The other spin's edge lies about 0.01 eV lower.", "The gap of these bands, 1.47 eV, is well under HSE06's, 3.23, so their edges may be other states than the real ones, or have other shapes.", "The remaining notes are on the crystal's structure and ground state.", "The magnetic order is undecided, since the lowest states are too close to rank with confidence.", "The gap depends on the order: in r²SCAN and on the same k-points, another state, with opposed spins and no net moment, has a gap that is 0.09 eV wider."], "on_the_method": {"known_error": "We have no test on magnets or on bands as narrow as its electrons' and holes', whose masses depend strongly on the functional, and whose real carriers often hop as small polarons."}}, "run_times": {"this_property": ["r²SCAN single point with band energies, 5 runs (5 atoms, 405 k-points, spin-polarised): from 18 s (bands at 276 k-points) to 20 s (bands at 320 k-points) on 16 vCPUs (Intel Xeon), summing to 94 s.", "BoltzTraP2, band interpolation and Boltzmann transport (5 atoms, 7 bands, 501 irreducible k-points): 9 s on 4 vCPUs (AMD EPYC).", "Together these used 26 vCPU-minutes."]}}